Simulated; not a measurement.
{"formula": "Cu2InAlS4", "space_group": "I-4", "property": "point defect", "of": {"defect": "Sn on In's site"}, "method": {"name": "HSE06 supercell at one k-point, with the atoms held where r²SCAN left them after a search in PBEsol, and corrected for its size", "program": "VASP 6.6.1, with our DFT code for the band gap and the permittivities, and pydefect 0.10.1 for the correction"}, "notes": ["Charges from +1 to −1 were calculated, in a supercell of 48 atoms whose images lie 10.1 Å apart. There, at one mean-value k-point, away from Γ, VASP relaxed ten defect structures with PBEsol, and then, with r²SCAN, the best at each charge that the defect held. A relaxation stops, often at its first step in the second functional, once it is predicted to gain under 4 meV more in the first or 8 meV in the second, and that gain is counted. One that runs out of steps may have up to 50 meV left. The size correction (after Kumagai and Oba) uses a static permittivity of 9.2 to 9.7 by axis.", "Only the nearest neighbours are listed, so longer bonds may be left out.", "The remaining notes are on the crystal's structure and ground state.", "r²SCAN puts Cu's and Ag's filled d levels too high, so such a compound's gap is typically 0.6 to 1.1 eV too narrow, and can close."], "structure": {"cell": {"a": 5.406, "c": 10.805}, "sites": [["Cu", "2a", 0, 0, 0], ["Cu", "2c", 0, 0.5, 0.25], ["In", "2b", 0, 0, 0.5], ["Al", "2d", 0, 0.5, 0.75], ["S", "8g", 0.2319, 0.2399, 0.8674]], "relaxed_in": "r²SCAN", "starting_structure": "a calculated one from the Materials Project"}, "values": {"host_band_gap_eV": 2.06, "stable_charges": [1, 0, -1], "transition_levels": [{"charges": "+1/0", "above_valence_band_eV": 1.35, "below_conduction_band_eV": 0.71}, {"charges": "0/-1", "above_valence_band_eV": 1.63, "below_conduction_band_eV": 0.44}]}, "ground_state": {"method": "r²SCAN", "program": "our DFT code", "energy_above_hull_meV_per_atom": 5, "magnetic_order": "none"}, "notes_on_the_results": {"notes": ["VASP then ran HSE06 on three of the defect's structures and on the perfect cell, with the atoms held. Those are the states that were stable in r²SCAN or might become so, and the hybrid hasn't tested any other charge. The valence-band top is the perfect cell's highest level, moved by r²SCAN's step from its k-point to the true top, and the gap of 2.1 eV is HSE06's by our DFT code.", "As the Fermi level rises through the gap, the defect's charge goes from +1 to 0, then −1. (+1/0) lies 1.35 eV above the valence-band top and 0.71 eV below the conduction-band bottom. (0/−1) lies 1.63 eV above the valence-band top and 0.44 eV below the conduction-band bottom.", "Counting from the valence-band top, the study from r²SCAN's energies, in the same gap, has (+1/0) at 1.33 eV; (0/−1) at 1.72 eV.", "At a charge of +1, it has 4 S at 2.45 Å, where In had 4 S at 2.48 Å. At a charge of 0, with one unpaired electron and 85% of the atoms' spin on one Sn and four S, it has 4 S at 2.60 Å, where In had 4 S at 2.48 Å. At a charge of −1, it has 4 S at 2.73 Å, where In had 4 S at 2.48 Å."], "on_the_method": {"known_error": "Twenty donors' levels were 0.13 eV from measured ones on average, but the eight deeper than 0.1 eV were 0.3 off and the worst 1.2."}}, "run_times": {"this_property": ["Our DFT code, r²SCAN single point (8 atoms, 75 k-points): 6 s on 4 vCPUs (Intel Xeon 6975P-C).", "Our DFT code, HSE06 single point (8 atoms, 5×5×5 k-mesh): 42 s on 16 vCPUs (AMD EPYC).", "Our DFT code, r²SCAN single point with band energies (8 atoms, 128 k-points, bands at 4 k-points): 8 s on 4 vCPUs (AMD EPYC).", "Our DFT code, r²SCAN DFPT Γ-point phonons, permittivity and Born charges with their ground state (8 atoms, 128 k-points, further k-points of its own for the field's response): 32 s on 16 vCPUs (AMD EPYC 9R45).", "pydefect, finite-size charge corrections, 16 runs: 2 to 4 s each on 4 vCPUs, summing to 45 s.", "Its runs, timed or not, include those on the perfect crystal, and the semilocal search for the defect's structures."]}}